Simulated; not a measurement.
{"formula": "Mg30NiVO32", "space_group": "P4/mmm", "property": "band gap and magnetic moments under pressure", "method": {"name": "r²SCAN+U (U = 2.4 eV on Ni and 1 eV on V), from cells of slightly less and more volume with the shape and atoms relaxed, at 0 K", "program": "dft", "known_error": "In our tests of r²SCAN on nine mostly stiff crystals without moments, the gap's dE/d ln V was on average 1.0 eV from the measured one and its dE/dP 7 meV per GPa, though a soft crystal's error per GPa can be many times that, and those tests say nothing of a magnet's slopes."}, "notes": ["The remaining notes are on the crystal's structure and ground state.", "In our tests on oxides, the gap in r²SCAN with a U missed measured ones by 0.5 eV on average, and was about as often too wide as too narrow.", "r²SCAN+U can choose the wrong magnetic order, or give one to a crystal that really has none."], "caution": "Some of these results are doubtful; see the notes after them.", "structure": {"cell": {"a": 8.417, "c": 8.417}, "sites": [["Mg", "1a", 0, 0, 0], ["Mg", "1c", 0.5, 0.5, 0], ["Mg", "2e", 0, 0.5, 0.5], ["Mg", "2f", 0, 0.5, 0], ["Mg", "4j", 0.2499, 0.2499, 0], ["Mg", "4k", 0.249, 0.249, 0.5], ["Mg", "8s", 0.2495, 0, 0.2505], ["Mg", "8t", 0.2494, 0.5, 0.2496], ["Ni", "1b", 0, 0, 0.5], ["V", "1d", 0.5, 0.5, 0.5], ["O", "2g", 0, 0, 0.2487], ["O", "2h", 0.5, 0.5, 0.2455], ["O", "4i", 0, 0.5, 0.2497], ["O", "4l", 0.2497, 0, 0], ["O", "4m", 0.2507, 0, 0.5], ["O", "4n", 0.2495, 0.5, 0], ["O", "4o", 0.2453, 0.5, 0.5], ["O", "8r", 0.25, 0.25, 0.2504]], "relaxed_in": "r²SCAN+U (U = 2.4 eV on Ni and 1 eV on V)", "starting_structure": "a calculated one from the Materials Project"}, "values": {"gap_slope_with_pressure_meV_per_GPa": 4.4, "gap_slope_with_log_volume_eV": -0.75, "least_direct_gap_slope_with_log_volume_eV": null, "log_moment_slope_with_log_volume": 0.01, "hydrostatic_bulk_modulus_GPa": 169}, "ground_state": {"method": "r²SCAN+U", "program": "dft", "energy_above_hull_meV_per_atom": 16, "band_gap_eV": 1.78, "magnetic_order": "ferromagnetic", "kind_of_order_is_decided_in_this_method": false}, "notes_on_the_results": {"notes": ["With 2% less and more volume (steps of 0.02 in ln V), and the shape and atoms relaxed, in the same magnetic order, the pressure changes by +3.51 and −3.24 GPa, which is a bulk modulus of 169 GPa. Each 1% of volume changes a by 0.33% and c by 0.33%.", "The r²SCAN+U gap changes by +15 meV when squeezed and by −15 meV when stretched, so dE/d ln V is −0.75 eV and dE/dP is 4.4 meV per GPa.", "The least direct gap is given no slope, since the cell folds the bands of a smaller one.", "The integral of the spin density's size, which is 0.08 μB per atom, changes by −0.02% when squeezed and by +0.02% when stretched, so d ln m/d ln V is 0.01. The net moment doesn't change.", "A slope of under 1 eV in the volume is within the method's error, so even its sign is unsure.", "The remaining notes are on the crystal's structure and ground state.", "The lowest calculated mixture of competing phases rests on the fitted energy of Ni, with which that metal's compounds are usually off by 0.1 eV for each of its atoms, and seldom by over 0.3. Alloys and other metal-rich compounds of Ni are left out in r²SCAN+U, and one of them might lower the mixture.", "The magnetic order is undecided, since the lowest states are too close to rank with confidence."]}, "run_times": {"this_property": ["r²SCAN+U relaxation in a fixed cell, 5 runs (64 atoms, 5×5×5 k-mesh, spin-polarised): from 31 s (1 step) to 3.0 min (3 steps) on 16 vCPUs, summing to 9.3 min.", "r²SCAN+U single point with band energies, 3 runs (64 atoms, 5×5×5 k-mesh, bands at 27 k-points, spin-polarised): 83 s to 2.3 min each on 16 vCPUs (Intel Xeon), summing to 5.2 min.", "Together these used 3.9 vCPU-hours."]}}